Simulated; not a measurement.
{"formula": "Ti6IrSn2", "space_group": "P-62m", "property": "Mössbauer parameters", "of": {"nucleus": "193Ir"}, "method": {"name": "r²SCAN", "program": "dft", "known_error": "These runs use the DFT code's usual PAW data, as the ground state did."}, "notes": ["The hyperfine field rests on the calculated magnetic order, leaves out its orbital and dipolar parts, which can be as large, and isn't given as a value. It has hardly been tested at this nucleus, and may be several times off.", "Spin–orbit coupling is left out, which can move the gradients at and beside Ir and Sn. In our tests it moved some heavy elements' by next to nothing, and Bi's in Bi₂Se₃ by over half.", "The gradients are those of the magnetic state, whose order, uneven filling of the orbitals or slight distortion can give a site a gradient or an asymmetry that the structure's symmetry forbids."], "caution": "The crystal's structure or ground state is in some doubt; see the notes after the results.", "values": {"sites": {"Ir": {"isomer_shift_mm_per_s": 2.82, "quadrupole_splitting_mm_per_s": 7.21, "Vzz_1e21_V_per_m2": 46.7, "asymmetry": 0.04, "Vzz_axis": "along c", "contact_hyperfine_field_T": null}}}, "structure": {"cell": {"a": 7.613, "c": 3.254}, "sites": [["Ti", "3f", 0.3872, 0, 0], ["Ti", "3g", 0.7459, 0, 0.5], ["Ir", "1a", 0, 0, 0], ["Sn", "2d", "1/3", "2/3", 0.5]], "relaxed_in": "r²SCAN", "starting_structure": "a calculated one from the Alexandria database"}, "ground_state": {"method": "r²SCAN", "program": "dft", "energy_above_hull_meV_per_atom": 37, "magnetic_order": "antiferromagnetic"}, "notes_on_the_results": {"notes": ["The parameters are for atoms at rest. Velocities are for the γ ray of 73 keV. The splitting has the sign of eQVzz, for the ground level's tabulated quadrupole moment Q of +751 mb (Stone, IAEA, INDC(NDS)-0833, 2021).", "At Ir the calculation gives a contact hyperfine field of size 9.8 T.", "By Löwdin's projections in the DFT code, Ir's d orbitals hold 7.94 electrons, and dxy + dx²−y² − (dxz + dyz)/2 − dz² is +0.01, with z along the axis of Vzz. These counts move charge from anions to cations, so they compare only between sites with like neighbours, and to about 0.03 electron. A positive imbalance makes Vzz more positive, but uneven p orbitals, which aren't counted, often outweigh it.", "The isomer shift is against Ir metal, from the density at the nucleus by a straight line that is fitted to the measured shifts of 7 sites. So few sites make the known error itself unsure, and five of them are complex ions, which we calculated in salts of our own choice.", "The remaining notes are on the crystal's structure and ground state.", "Only some starts reach its moments, and DFT often gives such a metal moments that the real one lacks, so this one's may not be real.", "In its magnetic order, a distortion shifts atoms by up to 0.01 Å, which is averaged out in the structure that is given."]}, "run_times": {"this_property": ["r²SCAN single point with electric field gradients (18 atoms, 640 k-points, spin-polarised): 2.5 min on 16 vCPUs (Intel Xeon).", "r²SCAN single point with electric field gradients on a coarser k-mesh as a check (18 atoms, 300 k-points, spin-polarised): 1.9 min on 16 vCPUs (Intel Xeon).", "r²SCAN single point (18 atoms, 392 k-points, spin-polarised): 1.9 min on 16 vCPUs (AMD EPYC).", "Together these used 1.7 vCPU-hours."]}}